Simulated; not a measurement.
{"series": "6 layers of MoS₂", "what_changes": "the stacking", "about": "These values are gathered from the members' own records, and the series may have further members that aren't given here. A pair of members is compared in the methods that have both. The methods disagree on it if two put it in opposite orders, each by more than any stated margin, and it's otherwise too close to tell if one is within that margin. Signs are counted likewise. A percentage is null where the mean size is within the margin. Agreement between methods doesn't show that they're right.", "quantities": [{"quantity": "the potential's step, in mV", "methods_and_checks": ["Plane-wave PAW DFT in VASP, for free-standing layers with static nuclei, each in its method's own structure. Any values in HSE06 or the RPA are instead single points on the r²SCAN+rVV10 structures. Each layer's type of structure is assumed, and it may never have been made in that form. A stacking's letters are its planes' sites from the bottom, with capitals for the anions and a space between layers. A step is the electrostatic potential in the vacuum above less that below. r²SCAN+rVV10's steps are 10% off measured ones in bilayers and 20% in thicker stacks, for BN and dichalcogenides. It puts MoS₂'s above those of WS₂, MoSe₂ and WSe₂, where the one study of all four puts it lowest. Binding energies and gaps weren't checked against measurements. "], "members": [{"member": "AbA BcB AbA BcB AbA BcB", "r²SCAN+rVV10": -53.9, "LDA": -85.6, "HSE06-D3(BJ)": -49.1}, {"member": "AbA BcB AbA BcB CaC AbA", "r²SCAN+rVV10": -167.1, "LDA": -251.1, "HSE06-D3(BJ)": -153.0}, {"member": "AbA BcB AbA BcB CaC BcB", "r²SCAN+rVV10": -56.5, "LDA": -82.4, "HSE06-D3(BJ)": -51.8}, {"member": "AbA BcB AbA CaC AbA BcB", "r²SCAN+rVV10": -54.2, "LDA": -86.2, "HSE06-D3(BJ)": -49.3}, {"member": "AbA BcB AbA CaC BcB CaC", "r²SCAN+rVV10": 58.6, "LDA": 81.0, "HSE06-D3(BJ)": 54.1}, {"member": "AbA BcB CaC AbA BcB AbA", "r²SCAN+rVV10": -168.8, "LDA": -249.5, "HSE06-D3(BJ)": -154.9}, {"member": "AbA BcB CaC AbA BcB CaC", "r²SCAN+rVV10": -279.2, "LDA": -418.4, "HSE06-D3(BJ)": -255.7}, {"member": "AbA BcB CaC AbA CaC AbA", "r²SCAN+rVV10": -167.1, "LDA": -251.1, "HSE06-D3(BJ)": -153.0}, {"member": "AbA BcB CaC AbA CaC BcB", "r²SCAN+rVV10": -56.6, "LDA": -82.5, "HSE06-D3(BJ)": -51.9}, {"member": "AbA BcB CaC BcB AbA BcB", "r²SCAN+rVV10": -54.2, "LDA": -85.4, "HSE06-D3(BJ)": -49.4}, {"member": "AbA BcB CaC BcB CaC AbA", "r²SCAN+rVV10": -166.8, "LDA": -251.8, "HSE06-D3(BJ)": -152.7}, {"member": "AbA BcB CaC BcB CaC BcB", "r²SCAN+rVV10": -55.7, "LDA": -83.3, "HSE06-D3(BJ)": -51.0}, {"member": "AbA CaC AbA BcB AbA BcB", "r²SCAN+rVV10": -56.4, "LDA": -83.0, "HSE06-D3(BJ)": -51.6}, {"member": "AbA CaC AbA BcB CaC AbA", "r²SCAN+rVV10": -168.8, "LDA": -249.5, "HSE06-D3(BJ)": -154.8}, {"member": "AbA CaC AbA CaC AbA BcB", "r²SCAN+rVV10": -56.0, "LDA": -83.3, "HSE06-D3(BJ)": -51.3}, {"member": "AbA CaC BcB CaC AbA BcB", "r²SCAN+rVV10": -56.2, "LDA": -83.2, "HSE06-D3(BJ)": -51.5}], "agreement": {"margin": 2.0, "all methods": {"on_each_member's_sign": {"agree": 16, "disagree": 0}, "on_each_pair's_order": {"agree": 74, "disagree": 15, "too_close_to_tell": 31}}, "LDA against r²SCAN+rVV10": {"on_each_member's_sign": {"agree": 16, "disagree": 0}, "on_each_pair's_order": {"agree": 74, "disagree": 11, "too_close_to_tell": 35}, "mean_difference": -49.1, "mean_absolute_difference_as_percent_of_the_mean_size": 49.6, "mean_absolute_difference_in_changes_between_members_as_percent_of_their_mean_size": 49.2}, "HSE06-D3(BJ) against r²SCAN+rVV10": {"on_each_member's_sign": {"agree": 16, "disagree": 0}, "on_each_pair's_order": {"agree": 85, "disagree": 0, "too_close_to_tell": 35}, "mean_difference": 8.25, "mean_absolute_difference_as_percent_of_the_mean_size": 8.4, "mean_absolute_difference_in_changes_between_members_as_percent_of_their_mean_size": 8.3}}}, {"quantity": "the binding energy per interface, in meV/Å²"}, {"quantity": "the gap, in eV", "methods_and_checks": ["Plane-wave PAW DFT in VASP, for free-standing layers with static nuclei, each in its method's own structure. Any values in HSE06 or the RPA are instead single points on the r²SCAN+rVV10 structures. Each layer's type of structure is assumed, and it may never have been made in that form. A stacking's letters are its planes' sites from the bottom, with capitals for the anions and a space between layers. A step is the electrostatic potential in the vacuum above less that below. r²SCAN+rVV10's steps are 10% off measured ones in bilayers and 20% in thicker stacks, for BN and dichalcogenides. It puts MoS₂'s above those of WS₂, MoSe₂ and WSe₂, where the one study of all four puts it lowest. Binding energies and gaps weren't checked against measurements. "], "members": [{"member": "AbA BcB AbA BcB AbA BcB", "r²SCAN+rVV10": 1.085, "LDA": 0.785, "HSE06": 1.493}, {"member": "AbA BcB AbA BcB CaC AbA", "r²SCAN+rVV10": 1.046, "LDA": 0.733, "HSE06": 1.461}, {"member": "AbA BcB AbA BcB CaC BcB", "r²SCAN+rVV10": 1.057, "LDA": 0.757, "HSE06": 1.469}, {"member": "AbA BcB AbA CaC AbA BcB", "r²SCAN+rVV10": 1.056, "LDA": 0.763, "HSE06": 1.468}, {"member": "AbA BcB AbA CaC BcB CaC", "r²SCAN+rVV10": 1.006, "LDA": 0.7, "HSE06": 1.423}, {"member": "AbA BcB CaC AbA BcB AbA", "r²SCAN+rVV10": 0.956, "LDA": 0.671, "HSE06": 1.377}, {"member": "AbA BcB CaC AbA BcB CaC", "r²SCAN+rVV10": 0.943, "LDA": 0.644, "HSE06": 1.366}, {"member": "AbA BcB CaC AbA CaC AbA", "r²SCAN+rVV10": 0.992, "LDA": 0.733, "HSE06": 1.409}, {"member": "AbA BcB CaC AbA CaC BcB", "r²SCAN+rVV10": 0.996, "LDA": 0.738, "HSE06": 1.413}, {"member": "AbA BcB CaC BcB AbA BcB", "r²SCAN+rVV10": 1.047, "LDA": 0.758, "HSE06": 1.46}, {"member": "AbA BcB CaC BcB CaC AbA", "r²SCAN+rVV10": 1.031, "LDA": 0.765, "HSE06": 1.444}, {"member": "AbA BcB CaC BcB CaC BcB", "r²SCAN+rVV10": 1.037, "LDA": 0.774, "HSE06": 1.45}, {"member": "AbA CaC AbA BcB AbA BcB", "r²SCAN+rVV10": 1.041, "LDA": 0.755, "HSE06": 1.454}, {"member": "AbA CaC AbA BcB CaC AbA", "r²SCAN+rVV10": 0.994, "LDA": 0.674, "HSE06": 1.413}, {"member": "AbA CaC AbA CaC AbA BcB", "r²SCAN+rVV10": 1.08, "LDA": 0.777, "HSE06": 1.489}, {"member": "AbA CaC BcB CaC AbA BcB", "r²SCAN+rVV10": 1.045, "LDA": 0.739, "HSE06": 1.459}], "agreement": {"margin": 0.01, "all methods": {"on_each_member's_sign": {"agree": 16, "disagree": 0}, "on_each_pair's_order": {"agree": 75, "disagree": 6, "too_close_to_tell": 39}}, "LDA against r²SCAN+rVV10": {"on_each_member's_sign": {"agree": 16, "disagree": 0}, "on_each_pair's_order": {"agree": 83, "disagree": 5, "too_close_to_tell": 32}, "mean_difference": -0.29, "mean_absolute_difference_as_percent_of_the_mean_size": 28.3, "mean_absolute_difference_in_changes_between_members_as_percent_of_their_mean_size": 48.1}, "HSE06 against r²SCAN+rVV10": {"on_each_member's_sign": {"agree": 16, "disagree": 0}, "on_each_pair's_order": {"agree": 95, "disagree": 0, "too_close_to_tell": 25}, "mean_difference": 0.415, "mean_absolute_difference_as_percent_of_the_mean_size": 40.4, "mean_absolute_difference_in_changes_between_members_as_percent_of_their_mean_size": 9.9}}}]}